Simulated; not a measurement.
{"formula": "ZnTeO4", "space_group": "Pnc2", "property": "dielectric response", "method": {"name": "r²SCAN perturbation theory, at 0 K", "program": "dft", "known_error": "In our tests against measurements, in r²SCAN, electronic permittivities of main-group and closed-shell compounds were typically 4% too high (65 crystals), and static ones under 20 were 4% off (85, mostly measured at room temperature)."}, "notes": ["In our tests on crystals that have gaps under 1.5 eV and no Pb or Bi, the electronic permittivity was up to 40% off.", "The indices and the reflectance, at normal incidence, hold well below the gap and above the vibrations, and the polarisability is by Clausius and Mossotti's relation. A single permittivity is a mean over directions, and the single index and the reflectance follow from the mean electronic permittivity. The principal indices are listed lowest first, and the birefringence is their spread.", "Tensors have x along a and y in the plane of a and b, and a Born tensor is that of the atom at its site's listed position, with a row for each direction of the field. An element's sites are numbered in the structure's order.", "The listed frequencies are harmonic, at Γ and transverse, with each degenerate set given once. Stability away from Γ wasn't calculated.", "The static permittivity is for a cell that keeps its shape, so it leaves out any part from a piezoelectric strain.", "The values leave out spin–orbit coupling.", "The remaining notes are on the crystal's structure and ground state.", "The gap of an oxide of Zn, Cd, In or tetravalent Sn in r²SCAN is often half the real one."], "caution": "Some of these results are doubtful; see the notes after them.", "values": {"static_permittivity": 14.1, "electronic_permittivity": 4.52, "ionic_permittivity": 9.62, "refractive_index": 2.13, "principal_refractive_indices": [2.086, 2.14, 2.151], "birefringence": 0.065, "reflectance_below_the_gap": 0.13, "electronic_polarisability_Å3_per_formula_unit": 8.54, "static_permittivity_tensor": [[10.5, 0, 0], [0, 15.2, 0], [0, 0, 16.7]], "electronic_permittivity_tensor": [[4.35, 0, 0], [0, 4.58, 0], [0, 0, 4.63]], "born_charges_e": [{"site": "Zn", "mean": 2.57, "tensor": [[3.08, 0.42, 0], [0.18, 2.34, 0], [0, 0, 2.29]]}, {"site": "Te", "mean": 5.37, "tensor": [[4.14, -0.12, 0], [1.07, 5.6, 0], [0, 0, 6.38]]}, {"site": "O1", "mean": -1.8, "tensor": [[-1.94, 0.33, -0.15], [0.42, -1.74, -0.23], [0.02, -0.37, -1.73]]}, {"site": "O2", "mean": -2.17, "tensor": [[-1.67, -0.23, -0.04], [-0.25, -2.22, 1.08], [-0.03, 0.98, -2.6]]}], "infrared_active_frequencies_cm-1": [135, 136, 142, 182, 185, 199, 218, 237, 258, 262, 308, 317, 321, 360, 376, 403, 492, 509, 527, 600, 617, 623, 722, 732, 739], "permittivity_that_each_adds": [0.0, 0.0, 0.22, 0.06, 0.44, 0.41, 0.26, 2.06, 2.54, 0.77, 0.54, 0.04, 0.0, 0.05, 0.46, 0.26, 0.22, 0.26, 0.03, 0.12, 0.25, 0.45, 0.0, 0.01, 0.15], "other_optical_frequencies_cm-1": [178, 279, 302, 418, 476, 538, 656, 748], "highest_polar_longitudinal_frequency_cm-1": 794}, "structure": {"cell": {"a": 5.148, "b": 4.609, "c": 5.583}, "sites": [["Zn", "2a", 0, 0, 0], ["Te", "2b", 0.5, 0, 0.324], ["O", "4c", 0.1933, 0.2094, 0.2903], ["O", "4c", 0.3411, 0.7439, 0.5619]], "relaxed_in": "r²SCAN", "starting_structure": "a calculated one from the Alexandria database"}, "ground_state": {"method": "r²SCAN", "program": "dft", "energy_above_hull_meV_per_atom": 23, "magnetic_order": "none"}, "notes_on_the_results": {"notes": ["The k-mesh may be coarse for the vibrations. It wasn't refined further, since a small error in their forces would change the static permittivity by under 4%.", "The least direct gap is only 1.10 eV in r²SCAN, whose gaps are usually too narrow, so the electronic permittivity and the figures that grow with it may be too large. In our tests r²SCAN's ε∞ was 7% above measurement in GaAs, but 29% in Cu₂O, whose band edge has d states.", "Of the 9.62 that the ions add to the mean permittivity, 2.54 comes from the vibration at 258 cm⁻¹ (kinetic energy 85% O and 10% Te) and 2.06 from that at 237 cm⁻¹ (82% O and 17% Te). The lowest vibration that adds 0.1 or more is at 142 cm⁻¹ (67% Zn and 28% Te), and adds 0.22. The polar vibrations' mean frequency, weighted by what each adds and taken over inverse squares, is 259 cm⁻¹.", "The lowest optical vibration's kinetic energy is 84% Zn and 14% Te, and the highest one's 100% O.", "The remaining notes are on the crystal's structure and ground state.", "The crystal lies 23 meV per atom above another structure of this formula, one built by analogy with a form of CuTeO₄, in space group Pbcn."]}, "run_times": {"this_property": ["r²SCAN DFPT Γ-point phonons, permittivity and Born charges with their ground state (12 atoms, 160 k-points, further k-points of its own for the field's response): 75 s on 16 vCPUs (Intel Xeon)."]}}